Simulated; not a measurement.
{"formula": "(H3O)ClO4", "space_group": "P2_1/c", "property": "electric field gradients and quadrupole couplings", "method": {"name": "r²SCAN+rVV10", "program": "dft", "known_error": "In our tests on 74 crystals, 83 quadrupole couplings of various elements lay typically 10% from the measured ones, and within 25% four times in five, though small ones can be far off."}, "notes": ["The gradients are for atoms at rest. Vzz is the tensor's principal value of largest size. A coupling is the size of eQVzz/h, for the isotope's tabulated quadrupole moment Q (Stone, IAEA, INDC(NDS)-0833, 2021). A site's number counts its element's sites in the structure's order.", "Our tests had no ²H. Where water or a CH₃, NH₃ or NH₄ group turns, a measured coupling is an average, and can be far smaller.", "The remaining notes are on the crystal's structure and ground state.", "In a crystal of molecules, the gap in r²SCAN+rVV10 was typically 35 to 45% narrower than by G₀W₀ in our tests."], "caution": "The crystal's structure or ground state is in some doubt; see the notes after the results.", "values": {"sites": {"H1": {"Vzz_1e21_V_per_m2": 2.76, "asymmetry": 0.17, "isotope": "2H", "quadrupole_coupling_size_MHz": 0.191, "highest_NQR_line_MHz": 0.151}, "H2": {"Vzz_1e21_V_per_m2": 2.53, "asymmetry": 0.16, "isotope": "2H", "quadrupole_coupling_size_MHz": 0.175, "highest_NQR_line_MHz": 0.138}, "H3": {"Vzz_1e21_V_per_m2": 2.61, "asymmetry": 0.18, "isotope": "2H", "quadrupole_coupling_size_MHz": 0.18, "highest_NQR_line_MHz": 0.143}, "Cl": {"Vzz_1e21_V_per_m2": -1.12, "asymmetry": 0.49, "Vzz_axis": "towards a neighbouring O", "isotope": "35Cl", "quadrupole_coupling_size_MHz": 2.2, "highest_NQR_line_MHz": 1.15}, "O1": {"Vzz_1e21_V_per_m2": -14.5, "asymmetry": 0.03, "isotope": "17O", "quadrupole_coupling_size_MHz": 8.95, "highest_NQR_line_MHz": 2.68}, "O2": {"Vzz_1e21_V_per_m2": 19.8, "asymmetry": 0.11, "isotope": "17O", "quadrupole_coupling_size_MHz": 12.3, "highest_NQR_line_MHz": 3.67}, "O3": {"Vzz_1e21_V_per_m2": 19.0, "asymmetry": 0.03, "isotope": "17O", "quadrupole_coupling_size_MHz": 11.8, "highest_NQR_line_MHz": 3.53}, "O4": {"Vzz_1e21_V_per_m2": 19.9, "asymmetry": 0.05, "isotope": "17O", "quadrupole_coupling_size_MHz": 12.3, "highest_NQR_line_MHz": 3.7}, "O5": {"Vzz_1e21_V_per_m2": 19.8, "asymmetry": 0.12, "isotope": "17O", "quadrupole_coupling_size_MHz": 12.3, "highest_NQR_line_MHz": 3.67}}}, "structure": {"cell": {"a": 5.27, "b": 9.154, "c": 8.422, "beta": 120.2}, "sites": [["H", "4e", 0.0632, 0.1024, 0.1752], ["H", "4e", 0.1048, 0.2253, 0.7374], ["H", "4e", 0.1697, 0.677, 0.2764], ["Cl", "4e", 0.4403, 0.0307, 0.7177], ["O", "4e", 0.0416, 0.695, 0.331], ["O", "4e", 0.243, 0.5515, 0.6898], ["O", "4e", 0.301, 0.0993, 0.5415], ["O", "4e", 0.3287, 0.0928, 0.8305], ["O", "4e", 0.3841, 0.6261, 0.2014]], "relaxed_in": "r²SCAN+rVV10", "starting_structure": "a calculated one from the Materials Project"}, "ground_state": {"method": "r²SCAN+rVV10", "program": "dft", "energy_above_hull_meV_per_atom": 63, "magnetic_order": "none"}, "notes_on_the_results": {"notes": ["By Löwdin's projections, Cl's p orbital along the axis of Vzz holds 0.99 electrons, and the two across it 1.01 each on average. These counts move charge from anions to cations, so they compare only between sites with like neighbours, and to about 0.03 electron. In our tests an imbalance of under 0.2 electron followed the gradient poorly.", "The remaining notes are on the crystal's structure and ground state.", "Learned potentials relaxed some other structures of this formula and put them higher, and DFT didn't calculate them, so one may still be lower."]}, "run_times": {"this_property": ["r²SCAN+rVV10 single point with electric field gradients (36 atoms, 120 k-points): 9 s on 16 vCPUs (Intel Xeon).", "r²SCAN+rVV10 single point (36 atoms, 120 k-points): 12 s on 16 vCPUs (AMD EPYC).", "Together these used 5.6 vCPU-minutes."]}}